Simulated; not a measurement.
{"formula": "Ba3Sr6Pt", "space_group": "R-3m", "property": "magnetic ground state among collinear orders", "method": {"name": "r²SCAN", "program": "dft", "known_error": "On metals with no moment on V to Ni or in an f shell in our tests, it told rightly whether a magnet has a net moment or is an antiferromagnet in 4 of 7, gave moments to 7 of 18 that have no magnetic order, and made weak magnets' moments several times too large. Its competing phases and elements may have used any of our builds. Put on one zero, their energies agreed within 0.13 meV per atom in nine of ten, but about one magnetic run in fifty ended in another state."}, "notes": ["The moments are spins alone, and a site's is that within a sphere whose radius is about 0.4 of its atom's shortest bond.", "A label such as Pt2 counts that element's sites, in the structure's order.", "The values with spin–orbit coupling rest on a further run, with no atom moved and the spins started along c. All the others leave it out.", "r²SCAN can give a metal moments that are too large, or that the real one lacks, and can choose the wrong order."], "caution": "Some of these results are doubtful; see the notes after them.", "structure": {"cell": {"a": 13.212, "c": 21.824}, "sites": [["Ba", "18h", 0.1126, 0.8874, 0.2479], ["Sr", "18h", 0.1057, 0.8943, 0.5806], ["Sr", "18h", 0.1075, 0.8925, 0.9217], ["Pt", "3a", 0, 0, 0], ["Pt", "3b", 0, 0, 0.5]], "relaxed_in": "r²SCAN", "starting_structure": "a calculated one from the Alexandria database"}, "values": {"magnetic_order": "ferromagnetic", "kind_of_order_is_decided_in_this_method": true, "net_moment_μB_per_formula_unit": 1.37, "magnetisation_T": 0.029, "site_moments_μB": {"Ba": 0.12, "Pt2": 0.04}, "spin_polarisation_at_fermi_level_percent": -7, "with_spin_orbit": {"net_spin_moment_μB_per_formula_unit": 1.38}, "without_it_on_the_same_k_points": {"net_spin_moment_μB_per_formula_unit": 0.31}, "list_of_orders": [{"order": "parallel spins", "energy_meV_per_magnetic_atom": 0}, {"order": "parallel spins with another filling of the orbitals", "energy_meV_per_magnetic_atom": 9.5}, {"order": "no moments", "energy_meV_per_magnetic_atom": 68}]}, "ground_state": {"method": "r²SCAN", "program": "dft", "energy_above_hull_meV_per_atom": 2}, "notes_on_the_results": {"notes": ["By their coarse meshes of k-points, the list's energies can be several meV off.", "The polarisation is averaged over about 0.1 eV, and is negative since it favours the minority spin.", "This is the lowest state found from ten collinear starts. The list's distances and energies, per Ba, are from rougher runs with fewer k-points, on the structure relaxed from parallel spins. With the two compared states relaxed and with the full k-points, the best other state lies 70 meV per Ba higher. Most of the moment lies outside the spheres of the atoms that count as magnetic, so these energies aren't couplings between those atoms' spins. The list leaves out further states, from +10.5 up.", "Its states at the Fermi level have no value with spin–orbit coupling, since the ground state and the further runs with it and without it don't all have the same net moment, which may or may not be the coupling's doing."]}}